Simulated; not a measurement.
{"property": "core-level binding energies and their shifts (XPS)", "surface": "bare Ti(0001)", "species": "SiMe2(NMe2)2 (bis(dimethylamino)dimethylsilane), after a reaction on the surface. It is split into C4H10NSi (bonded to the surface's Ti), 2 × H (bonded to the surface's Ti) and C2H6N (bonded to the surface's Ti). Within the adsorbate 1 Si–N and 2 C–H bonds opened.", "structure_from": "r²SCAN+rVV10 in our DFT code relaxed it, after a search with a learned potential. That search was for the whole adsorbate and met this product on the way, so other products may lie lower, and the barrier to it wasn't calculated. In that functional it lies at -4.12 eV from the clean slab and the free adsorbate.", "series": ["Core levels of the products of the adsorption of SiMe2(NMe2)2 on the close-packed faces of bare metals, changing the metal"], "slab": "The slab was cut from the bulk crystal, with 4 atomic layers. The lowest 2 are held at the bulk's places. Here its cell has 64 Ti, Si, 6 C, 18 H and 2 N in all, on 1.19 nm², which makes 0.84 of the added species per nm². This slab's lowest state is magnetic in r²SCAN+rVV10, and more weakly so in RPBE, which wasn't checked against a measurement.", "definition": "A binding energy is the energy that takes one electron out of that atom's core shell, with the other electrons relaxed and the nuclei held, as in the main line of an X-ray photoelectron spectrum (XPS). It counts from the Fermi level. For a shift from a gas, the clean face's work function is added. A shift is this line less the other, so that a positive one is a higher binding energy. Its initial-state part is the change in the depth of the shell's Kohn–Sham level without a hole, and its final-state part is the rest, which is negative where the hole is better screened. Satellites, multiplets and vibrations are left out.", "method": "Plane-wave PAW DFT in VASP 6.6.1, in r²SCAN, RPBE and PBEsol, all on that one structure, with a cutoff of 450 eV, real-space projectors, Gaussian smearing of 0.15 eV, a Γ-centred 3×3 mesh, and the Coulomb kernel cut off across the vacuum. The PAW files are Ti_sv, Si_GW, C, H and N_GW. Each energy is the difference of two self-consistent total energies, with and without the hole (ΔSCF). The hole is spherical and has no spin, and the rest of the core is frozen. The runs have no spin. The electron goes to the Fermi level. Our own classical correction, for a charge and its mirror image with the calculated dipole, takes out the repulsion of the hole's periodic images. Charges are Bader's, from critic2, and count the hole's own. They're only a rough guide to a shift, since a hole makes its atom's basin swell, and the border between two atoms of one element moves easily. So a species' gain of Bader electrons overstates what the hole draws from the slab, most of all where its atom is bonded to the surface. A bond here is a distance within about 0.4 Å of the sum of two covalent radii. For H that is 0.3 Å, so a line's fragment may be named without an H that bridges to the surface.", "scale": "The calculation gives only differences, so each functional is made to match one measured line of each element, which no shift depends on: Si 2p3/2 at 107.1 eV in SiH4 gas (our estimate from the 107.3 eV that Ozaki et al., 2016 give for Si 2p, which we take for the doublet's centre); N 1s at 405.52 eV in NH3 gas (as given by Jana and Herbert, 2023); C 1s at 290.84 eV in CH4 gas (as given by Wang and Chong, 2025); Ti 2p3/2 at 453.8 eV from the Fermi level in titanium (as given by the X-Ray Data Booklet).", "known_errors": "Our lab check was on faces of metals, clean and with atoms or small molecules. r²SCAN missed 19 measured shifts of the substrate's own top atoms by 0.07 eV on average, or 20% of their mean size (RPBE by 0.06 eV and PBEsol by 0.06 eV), and by 0.1 at most, and had the right sign in 15 of the 15 of 0.2 eV or more. It missed 34 binding energies by 0.20 eV on average, or 0.05% (RPBE by 0.26 eV and PBEsol by 0.27 eV), and by 0.7 at most. In a change of those from one species or surface to another it missed by 0.29 eV, or 23% of the changes' mean size. That met our own marks. It had no case like this one, with such a species on this sort of substrate, so these values' errors may be larger. On the molecules by which we chose the PAW files, r²SCAN's shifts differed on average from those of all-electron PySCF, whose whole core relaxes, by 0.18 eV for Si (7%; 6 molecules; 0.11 eV in the final-state part alone), 0.04 eV for N (1%; 8 molecules; 0.02 eV in the final-state part alone), 0.05 eV for C (1%; 10 molecules; 0.03 eV in the final-state part alone) and 0.09 eV for Ti (3%; 3 molecules; 0.10 eV in the final-state part alone). In tests on Al, Cu or Ru, a line moved by 0.02 eV on average and 0.07 at most with the holes twice as far apart, at the same coverage (6 holes, in PBEsol); by 0.01 eV on average and 0.02 at most with a finer k-mesh (6 holes, in PBEsol); by 0.04 eV on average and 0.14 at most with a cutoff of 600 eV and exact projectors (6 holes, in r²SCAN). At the top of a tall species the holes' distance moved one by 0.11 eV. No thicker slab of a metal was tested. No shift of a surface species from a free molecule was checked against measurements, and such a one also has the error of the face's vacuum level. The lines are for this coverage, and include the field of the species in the other cells. In three PBEsol tests outside metals, a quarter of the coverage moved a line by 0.14 to 0.37 eV, or 14 to 27% of the species' change to the vacuum level. A line also depends on its structure: bonds 0.02 Å shorter moved one molecule's Hf 4f by 0.22 eV.", "not_calculated": "The lines of 3 further sorts of atom in or beside the species.", "substrate": {"about": "Its own lines are of a hole in a supercell of 96 atoms of the bulk crystal, at the slab's calculated lattice. The scales' crystals have lattices of their own, so even a pure metal's line can differ a little from the one that sets its scale.", "binding_energy_eV": {"Ti 2p3/2": {"r²SCAN": 453.73, "RPBE": 453.73, "PBEsol": 453.73}}, "clean_face's_work_function_eV": {"r²SCAN": 4.56, "RPBE": 4.31, "PBEsol": 4.49}, "work_function_with_the_species_in_r²SCAN_eV": 3.32}, "lines": [{"line": "Si 2p3/2", "atom": "Si1", "which_is": "Si in C4H10NSi, bonded to N and 2 C, and to 2 Ti of the surface", "atoms_like_it_with_itself": 1, "bond_lengths_ang": {"N": [1.73], "C": [1.91, 1.96], "surface Ti": [2.56, 2.58]}, "height_over_the_clean_face's_outermost_heavy_atom_ang": 2.0, "binding_energy_eV": {"r²SCAN": 100.15, "RPBE": 100.16, "PBEsol": 100.23}, "shifts": [{"from": "free SiMe2(NMe2)2's Si bonded to 2 N and 2 C", "eV": {"r²SCAN": -1.23, "RPBE": -1.38, "PBEsol": -1.18}, "initial-state_part_in_r²SCAN_eV": 1.71, "final-state_part_in_r²SCAN_eV": -2.94}], "in_r²SCAN": {"bader_charge_without_and_with_the_hole_e": [1.67, 0.99], "species'_gain_of_bader_electrons_with_the_hole": 0.81, "correction_for_the_hole's_images_already_included_eV": 0.0}}, {"line": "N 1s", "atom": "N2", "which_is": "N in C2H6N, bonded to 2 C, and to 2 Ti of the surface", "atoms_like_it_with_itself": 1, "bond_lengths_ang": {"C": [1.43, 1.47], "surface Ti": [2.13, 2.21]}, "height_over_the_clean_face's_outermost_heavy_atom_ang": 1.8, "binding_energy_eV": {"r²SCAN": 398.58, "RPBE": 398.57, "PBEsol": 398.73}, "shifts": [{"from": "free SiMe2(NMe2)2's N bonded to 2 C and Si", "eV": {"r²SCAN": -0.51, "RPBE": -0.72, "PBEsol": -0.59}, "initial-state_part_in_r²SCAN_eV": 2.33, "final-state_part_in_r²SCAN_eV": -2.84}], "in_r²SCAN": {"bader_charge_without_and_with_the_hole_e": [-1.32, -1.24], "species'_gain_of_bader_electrons_with_the_hole": 0.59, "correction_for_the_hole's_images_already_included_eV": -0.01}}, {"line": "C 1s", "atom": "C3", "which_is": "C in C4H10NSi, bonded to 2 H and Si, and to 2 Ti of the surface", "atoms_like_it_with_itself": 1, "bond_lengths_ang": {"H": [1.1, 1.21], "Si": [1.96], "surface Ti": [2.15, 2.24]}, "height_over_the_clean_face's_outermost_heavy_atom_ang": 1.4, "binding_energy_eV": {"r²SCAN": 283.65, "RPBE": 283.72, "PBEsol": 283.86}, "shifts": [{"from": "free SiMe2(NMe2)2's C bonded to 3 H and Si", "eV": {"r²SCAN": -1.37, "RPBE": -1.52, "PBEsol": -1.28}, "initial-state_part_in_r²SCAN_eV": 2.22, "final-state_part_in_r²SCAN_eV": -3.59}], "in_r²SCAN": {"bader_charge_without_and_with_the_hole_e": [-1.35, -1.64], "species'_gain_of_bader_electrons_with_the_hole": 0.78, "correction_for_the_hole's_images_already_included_eV": 0.0}}, {"line": "C 1s", "atom": "C4", "which_is": "C in C4H10NSi, bonded to 2 H and Si, and to 3 Ti of the surface", "atoms_like_it_with_itself": 1, "bond_lengths_ang": {"H": [1.09, 1.12], "Si": [1.91], "surface Ti": [2.27, 2.37, 2.57]}, "height_over_the_clean_face's_outermost_heavy_atom_ang": 1.8, "binding_energy_eV": {"r²SCAN": 283.69, "RPBE": 283.74, "PBEsol": 283.88}, "shifts": [{"from": "free SiMe2(NMe2)2's C bonded to 3 H and Si", "eV": {"r²SCAN": -1.33, "RPBE": -1.5, "PBEsol": -1.26}, "initial-state_part_in_r²SCAN_eV": 1.99, "final-state_part_in_r²SCAN_eV": -3.32}], "in_r²SCAN": {"bader_charge_without_and_with_the_hole_e": [-1.36, -1.66], "species'_gain_of_bader_electrons_with_the_hole": 0.66, "correction_for_the_hole's_images_already_included_eV": 0.0}}, {"line": "C 1s", "atom": "C5", "which_is": "C in C2H6N, bonded to 3 H and N, and to 2 Ti of the surface", "atoms_like_it_with_itself": 1, "bond_lengths_ang": {"H": [1.09, 1.11, 1.18], "N": [1.43], "surface Ti": [2.5, 2.66]}, "height_over_the_clean_face's_outermost_heavy_atom_ang": 2.1, "binding_energy_eV": {"r²SCAN": 285.98, "RPBE": 285.9, "PBEsol": 285.91}, "shifts": [{"from": "free SiMe2(NMe2)2's C bonded to 3 H and N", "eV": {"r²SCAN": -0.5, "RPBE": -0.75, "PBEsol": -0.61}, "initial-state_part_in_r²SCAN_eV": 2.74, "final-state_part_in_r²SCAN_eV": -3.24}], "in_r²SCAN": {"bader_charge_without_and_with_the_hole_e": [0.27, -0.81], "species'_gain_of_bader_electrons_with_the_hole": 0.77, "correction_for_the_hole's_images_already_included_eV": 0.0}}, {"line": "N 1s", "atom": "N6", "which_is": "N in C4H10NSi, bonded to 2 C and Si", "atoms_like_it_with_itself": 1, "bond_lengths_ang": {"C": [1.45, 1.45], "Si": [1.73]}, "height_over_the_clean_face's_outermost_heavy_atom_ang": 3.7, "doubt": "With a hole in every cell the work function is under 2 eV, so the species probably draws too many electrons. In one such test, putting the holes twice as far apart cut those by 30%, and the line by 0.11 eV.", "binding_energy_eV": {"r²SCAN": 398.87, "RPBE": 398.87, "PBEsol": 399.0}, "shifts": [{"from": "free SiMe2(NMe2)2's N bonded to 2 C and Si", "eV": {"r²SCAN": -0.22, "RPBE": -0.42, "PBEsol": -0.31}, "initial-state_part_in_r²SCAN_eV": 1.8, "final-state_part_in_r²SCAN_eV": -2.02}], "in_r²SCAN": {"bader_charge_without_and_with_the_hole_e": [-1.55, -1.33], "species'_gain_of_bader_electrons_with_the_hole": 0.65, "correction_for_the_hole's_images_already_included_eV": -0.09}}, {"line": "C 1s", "atom": "C7", "which_is": "C in C2H6N, bonded to 3 H and N", "atoms_like_it_with_itself": 1, "bond_lengths_ang": {"H": [1.09, 1.1, 1.1], "N": [1.47]}, "height_over_the_clean_face's_outermost_heavy_atom_ang": 2.9, "binding_energy_eV": {"r²SCAN": 285.67, "RPBE": 285.63, "PBEsol": 285.61}, "shifts": [{"from": "free SiMe2(NMe2)2's C bonded to 3 H and N", "eV": {"r²SCAN": -0.81, "RPBE": -1.02, "PBEsol": -0.91}, "initial-state_part_in_r²SCAN_eV": 1.53, "final-state_part_in_r²SCAN_eV": -2.34}], "in_r²SCAN": {"bader_charge_without_and_with_the_hole_e": [0.38, -0.8], "species'_gain_of_bader_electrons_with_the_hole": 0.55, "correction_for_the_hole's_images_already_included_eV": -0.02}}, {"line": "C 1s", "atom": "C8", "which_is": "C in C4H10NSi, bonded to 3 H and N", "atoms_like_it_with_itself": 2, "bond_lengths_ang": {"H": [1.09, 1.1, 1.1], "N": [1.45]}, "height_over_the_clean_face's_outermost_heavy_atom_ang": 4.0, "doubt": "With a hole in every cell the work function is under 2 eV, so the species probably draws too many electrons. In one such test, putting the holes twice as far apart cut those by 30%, and the line by 0.11 eV. The hole draws much of an electron from the slab, although it lies over 4 Å above the surface. That state may be weak in a spectrum, whose main line would then lie higher.", "binding_energy_eV": {"r²SCAN": 286.09, "RPBE": 286.06, "PBEsol": 286.04}, "shifts": [{"from": "free SiMe2(NMe2)2's C bonded to 3 H and N", "eV": {"r²SCAN": -0.39, "RPBE": -0.59, "PBEsol": -0.49}, "initial-state_part_in_r²SCAN_eV": 1.43, "final-state_part_in_r²SCAN_eV": -1.82}], "in_r²SCAN": {"bader_charge_without_and_with_the_hole_e": [0.43, -0.77], "species'_gain_of_bader_electrons_with_the_hole": 0.61, "range_of_the_like_atoms'_initial-state_shifts_from_this_one_eV": [0.0, 0.11], "correction_for_the_hole's_images_already_included_eV": -0.1}}, {"line": "Ti 2p3/2", "atom": "Ti9", "which_is": "surface Ti bonded to H and 9 Ti, and to N, C and Si of the species", "atoms_like_it_with_itself": 1, "bond_lengths_ang": {"H": [1.96], "Ti": "2.75 to 3.07", "species N": [2.21], "species C": [2.37], "species Si": [2.58]}, "height_over_the_clean_face's_outermost_heavy_atom_ang": 0.3, "binding_energy_eV": {"r²SCAN": 453.99, "RPBE": 454.0, "PBEsol": 453.99}, "shifts": [{"from": "the substrate's own line", "eV": {"r²SCAN": 0.26, "RPBE": 0.27, "PBEsol": 0.26}, "initial-state_part_in_r²SCAN_eV": 0.39, "final-state_part_in_r²SCAN_eV": -0.13}], "in_r²SCAN": {"bader_charge_without_and_with_the_hole_e": [1.0, 0.4], "correction_for_the_hole's_images_already_included_eV": 0.0}}, {"line": "Ti 2p3/2", "atom": "Ti10", "which_is": "surface Ti bonded to H and 9 Ti", "atoms_like_it_with_itself": 3, "bond_lengths_ang": {"H": [1.89], "Ti": "2.76 to 2.99"}, "height_over_the_clean_face's_outermost_heavy_atom_ang": -0.1, "binding_energy_eV": {"r²SCAN": 453.64, "RPBE": 453.66, "PBEsol": 453.66}, "shifts": [{"from": "the substrate's own line", "eV": {"r²SCAN": -0.09, "RPBE": -0.07, "PBEsol": -0.07}, "initial-state_part_in_r²SCAN_eV": 0.01, "final-state_part_in_r²SCAN_eV": -0.1}], "in_r²SCAN": {"bader_charge_without_and_with_the_hole_e": [0.14, -0.5], "range_of_the_like_atoms'_initial-state_shifts_from_this_one_eV": [-0.04, 0.19], "correction_for_the_hole's_images_already_included_eV": 0.0}}, {"line": "Ti 2p3/2", "atom": "Ti11", "which_is": "surface Ti bonded to H and 9 Ti, and to N and C of the species", "atoms_like_it_with_itself": 1, "bond_lengths_ang": {"H": [2.06], "Ti": "2.82 to 3.09", "species N": [2.13], "species C": [2.5]}, "height_over_the_clean_face's_outermost_heavy_atom_ang": 0.1, "binding_energy_eV": {"r²SCAN": 453.84, "RPBE": 453.83, "PBEsol": 453.83}, "shifts": [{"from": "the substrate's own line", "eV": {"r²SCAN": 0.11, "RPBE": 0.1, "PBEsol": 0.1}, "initial-state_part_in_r²SCAN_eV": 0.23, "final-state_part_in_r²SCAN_eV": -0.12}], "in_r²SCAN": {"bader_charge_without_and_with_the_hole_e": [0.41, -0.34], "correction_for_the_hole's_images_already_included_eV": 0.0}}, {"line": "Ti 2p3/2", "atom": "Ti12", "which_is": "surface Ti bonded to 2 H and 9 Ti, and to C of the species", "atoms_like_it_with_itself": 1, "bond_lengths_ang": {"H": [1.93, 2.1], "Ti": "2.74 to 3.07", "species C": [2.27]}, "height_over_the_clean_face's_outermost_heavy_atom_ang": 0.0, "binding_energy_eV": {"r²SCAN": 453.83, "RPBE": 453.86, "PBEsol": 453.86}, "shifts": [{"from": "the substrate's own line", "eV": {"r²SCAN": 0.11, "RPBE": 0.13, "PBEsol": 0.12}, "initial-state_part_in_r²SCAN_eV": 0.21, "final-state_part_in_r²SCAN_eV": -0.1}], "in_r²SCAN": {"bader_charge_without_and_with_the_hole_e": [0.61, -0.19], "correction_for_the_hole's_images_already_included_eV": 0.0}}], "agreement_of_the_functionals": {"shifts_whose_sign_they_agree_on": 10, "shifts_whose_sign_they_disagree_on": 0, "other_shifts_within_0.1_eV_of_zero_in_one_or_more": 2, "their_mean_span": "0.15 eV, or 26% of the shifts' mean size"}, "clean_face's_top_atoms'_binding_energies_in_r²SCAN_eV": ["Ti bonded to 9 Ti, 0.0 Å deep: 453.67", "Ti bonded to 12 Ti, 2.2 Å deep: 453.67"], "structure": {"about": "In Å, with z along the outward normal. The atoms with lines are numbered, and the rest of the species and the slab's nearest atoms follow.", "cell_ang": [[11.71, 0.0, 0.0], [-5.855, 10.141, 0.0], [0.0, 0.0, 23.0]], "atoms": ["Si1 0.00 0.00 0.00", "N2 2.81 -1.41 -0.23", "C3 -1.51 1.11 -0.58", "C4 -0.52 -1.83 -0.21", "C5 3.40 -0.16 0.11", "N6 0.47 0.35 1.63", "C7 2.86 -2.34 0.91", "C8 0.85 1.71 1.98", "Ti9 1.22 -1.44 -1.76", "Ti10 -4.63 -1.37 -2.11", "Ti11 4.12 -1.43 -1.92", "Ti12 -1.82 -1.26 -1.98", "H -1.62 -1.90 0.01", "H -0.09 -2.49 0.55", "H -0.85 2.13 -0.57", "H -2.17 1.21 0.28", "H 2.53 -3.33 0.60", "H 3.87 -2.42 1.31", "H 2.19 -1.98 1.71", "H 4.18 0.21 -0.68", "H 4.01 -0.17 1.02", "H 2.68 0.69 0.20", "C -0.05 -0.38 2.77", "H -0.33 -1.39 2.49", "H -0.94 0.11 3.20", "H 0.71 -0.43 3.56", "H 1.24 2.24 1.11", "H 1.63 1.70 2.75", "H 0.00 2.28 2.38", "H -3.33 -0.56 -1.00", "H 1.33 -3.28 -1.10", "Ti -0.12 1.29 -2.21", "Ti -1.74 3.56 -1.98", "Ti -3.18 1.11 -2.08", "Ti 5.62 1.24 -2.10", "Ti 2.62 1.27 -2.00", "Ti -0.29 -3.72 -1.92", "Ti -6.18 -0.50 -4.22", "Ti -4.69 -3.09 -4.28", "Ti -3.19 -0.54 -4.34", "Ti -0.24 -0.58 -4.20", "Ti 2.61 -0.48 -4.11", "Ti -1.77 -3.03 -4.19", "Ti 4.13 -3.00 -4.27", "Ti -3.27 -3.89 -2.05", "Ti 5.54 -3.93 -2.08", "Ti 2.65 -4.04 -2.18", "Ti 1.19 -3.03 -4.28", "Ti 1.24 3.71 -2.07"]}, "run_times": ["the ground state of a slab in VASP, in PBEsol and then RPBE and then r²SCAN (91 atoms): 3,481 s on 16 vCPUs (AMD EPYC).", "a core hole of a slab in VASP, in PBEsol and then RPBE and then r²SCAN, 12 runs (91 atoms): 3,717 to 6,909 s each on 16 vCPUs (AMD EPYC, Intel Xeon)."]}